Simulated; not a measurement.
{"title": "HF adding across the Si–O back bond of (*O)(*Si)(*SiH)SiF, on Si(100)-(2×1), with one H on each dimer atom", "sort": "addition across a back bond", "process": "chemical etching, by neutral molecules or atoms in a vacuum, with no ions, light or solvent", "equation": "(*O)(*Si)(*SiH)SiF + HF(g) → (*Si)(*SiH)SiF₂···*OH", "notation": "A star marks an atom that is bound to the rest of the solid, a dot a dangling bond, and (g) one molecule or atom in the gas.", "surface": "Si(100)-(2×1), with one H on each dimer atom. An O atom was put into one of the reacting atom's bonds to the solid. On the reacting Si atom, F took the place of H.", "molecules": ["HF, hydrogen fluoride"], "series": [{"series": "A molecule breaks one of a surface atom's bonds (the etchant: HF; the surface: Si(100)-(2×1), with one H on each dimer atom; the site: 1; the bond: to *O (a back bond); the atom's end groups: F; the atom's bonds to the solid: 3; the O atoms in its back bonds: 1)", "what_changes": "the proton's relay", "here": "none"}, {"series": "A molecule breaks one of a surface atom's bonds (the etchant: HF; the proton's relay: none; the surface: Si(100)-(2×1), with one H on each dimer atom; the site: 1; the atom's end groups: F; the atom's bonds to the solid: 3; the O atoms in its back bonds: 1; the kind of bond: one to the solid)", "what_changes": "the bond", "here": "to *O (a back bond)"}, {"series": "A molecule breaks one of a surface atom's bonds (the etchant: HF; the proton's relay: none; the surface: Si(100)-(2×1), with one H on each dimer atom; the site: 1; the bond: to *O (a back bond); the atom's end groups: F; the atom's bonds to the solid: 3)", "what_changes": "the O atoms in its back bonds", "here": "1"}], "method": {"slab": "The slab was cut from the bulk crystal, with 7 atomic layers and an H-capped back. The lowest 2 layers and their H are held. For this record DFT relaxed all but the 32 held atoms of the slab's 81 (Si₅₆H₂₃OF), in a periodic cell of 10.87 by 10.87 Å at 90° (1.18 nm²) that is 25 Å high. The cell's sides and the held atoms' places were set beforehand, with our DFT code, another plane-wave PAW code.", "dft": "Plane-wave PAW DFT in VASP 6.6.1, with a cutoff of 500 eV, a 2×2 mesh of k-points shifted from Γ by 0.5 and 0.5 of a step, Gaussian smearing of 0.01 eV and a dipole correction. Each gas is one molecule in a box, at the same cutoff. The PAW datasets are VASP's F_GW_new, H_GW, O_GW_new and Si, whose projectors are applied in real space on slabs. Structures were converged on r²SCAN+rVV10's own forces, to 0.03 eV/Å unless a doubt says otherwise, by our optimiser, in which a learned potential only chooses the next point. Each energy is then a single point from a fresh start, with its total moment held at a whole number. Where a closed shell on a slab had orbitals that polarise easily, or a narrow gap, a start with opposed moments was tried too, and a triplet if that won, if the gap was narrow or, in r²SCAN+rVV10, if one atom had filled and empty levels close together. A molecule with a small gap was tried at other total moments. Other methods began from r²SCAN+rVV10's moments, and on a slab kept an open shell's total. The lowest state is given, and that search can miss a lower one. The values in HSE06-D3(BJ), rev-vdW-DF2 and RPBE are such single points on r²SCAN+rVV10's structures, and not those methods' own minima or saddles. RPBE has no dispersion term, so can put a state that dispersion binds, as it does a large adsorbed molecule, far too high. Short launches in RPBE start each run, seed its spins, and print the charges of r²SCAN+rVV10's orbitals, which they then hold still. Their energies and forces, of which VASP can warn, aren't used. HSE06's exact exchange is on VASP's coarser grid (PRECFOCK = Fast), which by an estimate puts about 1% of such cases off by 0.02 to 0.05 eV, or over 10% of a small value.", "search": "Paths were searched with the potential PET-MAD (PET-MAD-S 1.6, learned from r²SCAN without spin), with D3(BJ) added. From 1 choice of reacting atoms it relaxed 99 poses with the bonds half made, tried to climb from 5 of them to saddles, and drove the bonds from 10 other starts, and found 15 paths, repeats included. 4 of the lowest paths were then tried in DFT. The record gives one that runs downhill from the gas if there is one, and otherwise the lowest, preferring those without side reactions. Each saddle has a negative curvature in DFT, and was followed down on both sides. A lower path, or another reaction altogether, may exist. Any barrier between the gas and the path's start wasn't searched for in DFT. Beside those counts, a second search from 25 new starts, with another learned potential, offered DFT two further paths. The lowest product was also sought by a second search, from new starts.", "clusters": "A value “on a cluster” is the slab's in HSE06-D3(BJ), plus the named method's less HSE06-D3(BJ)'s on H10F2OSi4, which is cut from each structure around the reacting atoms, with H on its 8 cut bonds. A gas is its own cluster. Those runs are PySCF's, all-electron and scalar-relativistic (X2C), with density fitting and no counterpoise correction. The functionals are in x2c-TZVPPall with added diffuse functions, and the VV10 and rVV10 terms are evaluated on densities that were converged without them. CCSD(T) is on restricted Hartree–Fock orbitals in x2c-TZVPPall, with a frozen core, and without the empty natural orbitals that MP2 and HSE06 hardly fill. MP2 adds those orbitals and the step to x2c-QZVPPall with diffuse functions, without extrapolating. Whatever the cluster leaves out, such as most of a molecule's binding by dispersion, stays the hybrid's. As a test of the cut, the change from r²SCAN+rVV10 to HSE06-D3(BJ) in the barrier differs by 0.01 eV between cluster and slab, or 1% of that value. In six steps of deposition, ωB97M-V's values on a cluster lay a mean 0.07 eV (6%) from its values on the whole slab in our DFT code, mostly binding more, and 0.19 eV (25%) for one adsorption.", "zero_point_terms": "They are harmonic, from the vibrations of 9 atoms at and around the reacting bonds, with all the others held. DFT's are from central differences of 0.03 Å, which soften the turning of an X–H, so that a free H₂'s or HF's reads up to about 200i cm⁻¹. "}, "known_errors": ["Where 17 saddles from the same search were set against experiments, mostly for small molecules on silicon and metals, r²SCAN+rVV10's energy from the gas was off by 0.38 eV on average (70% of their mean size), and too low in 16. Against seven measured activation energies of eliminations from silanes, halodisilanes and germanes in the gas, r²SCAN+rVV10 with zero-point terms was off by 0.18 eV on average (8%), and missed our mark on the changes between like reactions (0.28 eV off, or about 100% of their mean size). On those molecules ωB97M-V (7%) and CCSD(T) (5%) met our marks. The highest step of one atom's removal didn't predict the measured activation energies of eight whole etches of Si and SiO₂, and missed our mark. Three of those, all by halogens or their atoms, had a stage for which no path to a stable product was found, and the other five were off by 0.8 eV on average (about 80%). These checks, and any counts of repeated searches, are from calculations in our DFT code, another code. The quickest 26 of 28 steps that were searched afresh in both codes had the same sort of outcome, though in one a search found only a part of the path. Their r²SCAN+rVV10 barriers and other energies differed by a mean 0.018 eV (under 2%), and by at most 0.05 eV but for two reaction energies (0.13 and 0.28 eV), whose searches probably found different products. The other 2 weren't compared.", "In a random 44 steps with a whole barrier, a harder search from another seed moved that by a mean 0.04 eV (3%), and lowered no highest saddle by over 0.05 eV, but in two it found only a barrier 0.3 or 0.5 eV (5 or 48%) higher. Of eight with a partial or stray path, it lowered one by 1.05 eV (75% of those barriers' mean). Of 11 with no barrier, it gave a saddle in one. ", "Energies are electronic ones, extrapolated to no smearing, with no zero-point, thermal or entropy terms and no spin–orbit coupling. They hold for this slab and coverage, and the slab's size wasn't varied for this case."], "doubts": ["This is the flat monohydride, whereas a wafer that was last cleaned in HF is rougher and richer in H."], "reacting_bonds": {"mechanism_searched": "The reacting Si atom gains F, and its O gains H. The learned potential found no product in which those two stay apart, so they may keep a dative bond (···).", "site_and_mechanism": "directly", "bonds_to_form": ["Si49–F82", "O80–H83"], "bonds_to_break": ["F82–H83"], "bonds_free_to_break_or_stay": ["Si49–O80"]}, "outcome": "One saddle was found on the path.", "values": [{"quantity": "barrier", "definition": "The energy of the saddle less that of the adsorbed complex. The path itself starts 0.15 eV above the latter, and no barrier between those two was calculated.", "eV": {"r²SCAN+rVV10": 1.11, "CCSD(T) on a cluster": 1.33, "HSE06-D3(BJ)": 1.22, "rev-vdW-DF2": 1.05, "RPBE": 1.14, "ωB97M-V on a cluster": 1.2}, "agreement": "The slab's 3 methods with dispersion span 0.17 eV, or 15% of r²SCAN+rVV10's value.", "zero_point_term_to_add_eV": {"r²SCAN+rVV10": -0.06}}, {"quantity": "saddle's energy from the gas", "definition": "The energy of the saddle less that of the reactants apart. It's negative where the saddle lies below the gas's level.", "eV": {"r²SCAN+rVV10": 0.7, "CCSD(T) on a cluster": 0.99, "HSE06-D3(BJ)": 0.85, "rev-vdW-DF2": 0.66, "RPBE": 1.06, "ωB97M-V on a cluster": 0.85}, "agreement": "The slab's 3 methods with dispersion agree on the sign, and span 0.19 eV, or 27% of r²SCAN+rVV10's value. RPBE, without dispersion, has the same sign as r²SCAN+rVV10.", "zero_point_term_to_add_eV": {"r²SCAN+rVV10": 0.01}}, {"quantity": "reverse barrier", "definition": "The energy of the saddle less that of the path's end.", "eV": {"r²SCAN+rVV10": 0.35, "CCSD(T) on a cluster": 0.4, "HSE06-D3(BJ)": 0.35, "rev-vdW-DF2": 0.32, "RPBE": 0.34, "ωB97M-V on a cluster": 0.39}, "agreement": "The slab's 3 methods with dispersion span 0.03 eV, or 9% of r²SCAN+rVV10's value.", "zero_point_term_to_add_eV": {"r²SCAN+rVV10": -0.09}}, {"quantity": "adsorption energy", "definition": "The energy of the adsorbed complex less that of the reactants apart. It's negative where the gas binds, before it reacts. Only places near the reacting sites were searched.", "eV": {"r²SCAN+rVV10": -0.41, "CCSD(T) on a cluster": -0.33, "HSE06-D3(BJ)": -0.36, "rev-vdW-DF2": -0.39, "RPBE": -0.08, "ωB97M-V on a cluster": -0.35}, "agreement": "The slab's 3 methods with dispersion agree on the sign, and span 0.05 eV, or 12% of r²SCAN+rVV10's value. RPBE, without dispersion, has the same sign as r²SCAN+rVV10.", "zero_point_term_to_add_eV": {"r²SCAN+rVV10": 0.07}}, {"quantity": "reaction energy", "definition": "The energy of the path's end less that of the reactants apart. It's negative where the step releases energy. The product is the minimum in which this path ends, and may not be the lowest.", "eV": {"r²SCAN+rVV10": 0.35, "CCSD(T) on a cluster": 0.59, "HSE06-D3(BJ)": 0.51, "rev-vdW-DF2": 0.34, "RPBE": 0.73, "ωB97M-V on a cluster": 0.46}, "agreement": "The slab's 3 methods with dispersion agree on the sign, and span 0.17 eV, or 49% of r²SCAN+rVV10's value. RPBE, without dispersion, has the same sign as r²SCAN+rVV10.", "zero_point_term_to_add_eV": {"r²SCAN+rVV10": 0.09}}, {"quantity": "reaction energy to the lowest product found", "definition": "The same equation's energy, to the lowest product of a separate search over sites and conformers, which a learned potential proposed and DFT relaxed. No path to that product was calculated. This case's series take this value. Its route or site: directly. In it Si49 is bonded to F82, F81, O80, Si41 and Si52; O80 is bonded to H83, Si48 and Si49; F82 is bonded to Si49; H83 is bonded to O80.", "eV": {"r²SCAN+rVV10": 0.1, "HSE06-D3(BJ)": 0.23, "rev-vdW-DF2": 0.13, "RPBE": 0.54}, "agreement": "The slab's 3 methods with dispersion agree on the sign, and span 0.13 eV. RPBE, without dispersion, has the same sign as r²SCAN+rVV10."}], "rate_constants": {"about": "log₁₀ of rates in s⁻¹ over one saddle at one site, by harmonic transition-state theory. Each takes its method's energies, and r²SCAN+rVV10's quantum vibrations of the atoms that the zero-point terms cover, with those under 50 cm⁻¹ raised to that. The spread is that of the methods with dispersion. It isn't the whole error, since tunnelling, other paths, anharmonic motion and the other atoms' entropy are left out. None is given where a barrier is too low for the theory, or from a molecule that the method binds by under 3kT. They haven't been checked against measurements, and aren't rates of growth or etching.", "tables": [{"of": "From the gas over the saddle. It's for a free site and an ideal gas at 1 Torr, and holds while adsorbed molecules mostly desorb again. None is given where they would mostly fill the site.", "rates": [{"celsius": 25, "log10_per_second": {"r²SCAN+rVV10": -8.8, "CCSD(T) on a cluster": -13.8, "HSE06-D3(BJ)": -11.5, "rev-vdW-DF2": -8.2, "RPBE": -15.0, "ωB97M-V on a cluster": -11.4}, "spread_in_decades": 5.6}, {"celsius": 250, "log10_per_second": {"r²SCAN+rVV10": -3.9, "CCSD(T) on a cluster": -6.7, "HSE06-D3(BJ)": -5.4, "rev-vdW-DF2": -3.5, "RPBE": -7.4, "ωB97M-V on a cluster": -5.4}, "spread_in_decades": 3.2}, {"celsius": 600, "log10_per_second": {"r²SCAN+rVV10": -1.2, "CCSD(T) on a cluster": -2.9, "HSE06-D3(BJ)": -2.1, "rev-vdW-DF2": -1.0, "RPBE": -3.3, "ωB97M-V on a cluster": -2.1}, "spread_in_decades": 1.9}]}, {"of": "From the adsorbed complex over the saddle. The molecule can desorb instead, so this doesn't rank gases by how readily they react.", "rates": [{"celsius": 25, "log10_per_second": {"r²SCAN+rVV10": -5.7, "CCSD(T) on a cluster": -9.4, "HSE06-D3(BJ)": -7.5, "rev-vdW-DF2": -4.7, "RPBE": null, "ωB97M-V on a cluster": -7.3}, "spread_in_decades": 4.7}, {"celsius": 250, "log10_per_second": {"r²SCAN+rVV10": 1.8, "CCSD(T) on a cluster": -0.3, "HSE06-D3(BJ)": 0.8, "rev-vdW-DF2": 2.4, "RPBE": null, "ωB97M-V on a cluster": 1.0}, "spread_in_decades": 2.7}, {"celsius": 600, "log10_per_second": {"r²SCAN+rVV10": 5.8, "CCSD(T) on a cluster": 4.6, "HSE06-D3(BJ)": 5.2, "rev-vdW-DF2": 6.2, "RPBE": null, "ωB97M-V on a cluster": 5.3}, "spread_in_decades": 1.6}]}, {"of": "Backwards from the path's end over the saddle.", "rates": [{"celsius": 25, "log10_per_second": {"r²SCAN+rVV10": 8.0, "CCSD(T) on a cluster": 7.1, "HSE06-D3(BJ)": 8.0, "rev-vdW-DF2": 8.5, "RPBE": 8.2, "ωB97M-V on a cluster": 7.3}, "spread_in_decades": 1.4}, {"celsius": 250, "log10_per_second": {"r²SCAN+rVV10": 9.9, "CCSD(T) on a cluster": 9.4, "HSE06-D3(BJ)": 10.0, "rev-vdW-DF2": 10.2, "RPBE": 10.1, "ωB97M-V on a cluster": 9.5}, "spread_in_decades": 0.8}, {"celsius": 600, "log10_per_second": {"r²SCAN+rVV10": 11.0, "CCSD(T) on a cluster": 10.7, "HSE06-D3(BJ)": 11.0, "rev-vdW-DF2": 11.2, "RPBE": 11.1, "ωB97M-V on a cluster": 10.7}, "spread_in_decades": 0.5}]}]}, "states": {"about": "All of these are r²SCAN+rVV10's, unless a key names another method. An atom's number is its place in the cell, and a bonded neighbour is any atom within about 1.3 times the sum of the covalent radii, which at a saddle can be a mere contact. Energies count from the surface before the step, with any arriving gas far away. An imaginary wavenumber is from DFT's curvature along a direction that the optimiser's model gave, so its size is roughly a lower limit. Stiff vibrations are the harmonic ones above 1300 cm⁻¹, of the atoms around the reacting bonds alone. A slab's gap and edges are those of the whole thin slab at its k-points, surface states and underside included, so they aren't the material's own. Those points omit Γ, so they can overstate even the slab's gap, and serve only to compare states. Where a molecule has no bound empty level, its LUMO is a state of its box. The dipole is the whole cell's, and is positive where its positive end is on top. Bader's charges are left out where their basins were doubtful, and on a slab with covalent bonds between like atoms, where their signs can mislead. Hirshfeld's are on another scale, and are usually several times smaller. ", "in_order": [{"state": "the surface before the step", "is": "a minimum", "lengths_Å": {"Si49–O80": 1.63}, "stiff_vibrations_per_cm": [2158], "bonded_neighbours_Å": {"Si49": "F81 1.60, O80 1.63, Si41 2.34, Si52 2.40", "O80": "Si49 1.63, Si48 1.66"}, "hirshfeld_charges_e": {"Si49": 0.32, "O80": -0.3}, "gap_eV": {"r²SCAN+rVV10": 1.85, "HSE06-D3(BJ)": 2.28}, "band_edges_from_the_vacuum_eV": {"r²SCAN+rVV10": {"highest_filled": -5.55, "lowest_empty": -3.7}, "HSE06-D3(BJ)": {"highest_filled": -5.82, "lowest_empty": -3.54}}, "dipole_e_Å": -0.13, "angles_deg": {"Si49–O80–Si48": 131}}, {"state": "the arriving gas", "is": "a molecule of HF", "lengths_Å": {"F82–H83": 0.92}, "stiff_vibrations_per_cm": [4055], "bonded_neighbours_Å": {"F82": "H83 0.92", "H83": "F82 0.92"}, "hirshfeld_charges_e": {"F82": -0.22, "H83": 0.22}, "homo_lumo_gap_eV": {"r²SCAN+rVV10": 9.72, "HSE06-D3(BJ)": 10.73}}, {"state": "the adsorbed complex", "is": "a minimum off the path, the lowest that was found with the gas whole, which may lie at another site", "energy_eV": -0.41, "lengths_Å": {"F82–H83": 0.94, "H83–O80": 1.68, "H83–Si48": 2.7}, "stiff_vibrations_per_cm": [2162, 3523], "bonded_neighbours_Å": {"Si48": "O80 1.69, Si56 2.33, Si36 2.36, Si33 2.37", "O80": "Si49 1.65, Si48 1.69", "F82": "H83 0.94", "H83": "F82 0.94"}, "hirshfeld_charges_e": {"Si48": 0.15, "O80": -0.27, "F82": -0.2, "H83": 0.13}, "gap_eV": {"r²SCAN+rVV10": 1.84, "HSE06-D3(BJ)": 2.27}, "dipole_e_Å": -0.25}, {"state": "the path's start", "is": "a minimum", "energy_eV": -0.26, "lengths_Å": {"Si49–F82": 3.09, "O80–H83": 1.91, "F82–H83": 0.94, "Si49–O80": 1.65}}, {"state": "the saddle", "is": "a saddle", "energy_eV": 0.7, "lengths_Å": {"Si49–F82": 1.98, "O80–H83": 1.11, "F82–H83": 1.28, "Si49–O80": 1.77}, "angles_deg": {"H83–F82–Si49": 71, "O80–Si49–F82": 72, "F82–H83–O80": 134, "Si49–O80–H83": 83}, "imaginary_wavenumber_per_cm": 592, "stiff_vibrations_per_cm": [2014, 2169], "bonded_neighbours_Å": {"Si49": "F81 1.60, F82 1.98, O80 1.77, Si52 2.39, Si41 2.43", "O80": "H83 1.11, Si48 1.75, Si49 1.77", "F82": "Si49 1.98", "H83": "O80 1.11"}, "hirshfeld_charges_e": {"Si49": 0.33, "O80": -0.21, "F82": -0.21, "H83": 0.12}, "gap_eV": {"r²SCAN+rVV10": 1.83, "HSE06-D3(BJ)": 2.26}, "dipole_e_Å": -0.26}, {"state": "the path's end", "is": "a minimum", "energy_eV": 0.35, "lengths_Å": {"Si49–F82": 1.67, "O80–H83": 0.98, "F82–H83": 2.08, "Si49–O80": 1.85}, "stiff_vibrations_per_cm": [2154, 3566], "bonded_neighbours_Å": {"Si49": "F81 1.61, F82 1.67, O80 1.85, Si52 2.41, Si41 2.55", "O80": "H83 0.98, Si48 1.81, Si49 1.85", "F82": "Si49 1.67", "H83": "O80 0.98"}, "hirshfeld_charges_e": {"Si49": 0.34, "O80": -0.18, "F82": -0.23, "H83": 0.17}, "gap_eV": {"r²SCAN+rVV10": 1.78, "HSE06-D3(BJ)": 2.21}, "dipole_e_Å": -0.18}]}, "structures": {"about": "Positions in Å of the reacting groups and the atoms that hold them, with the vacuum along +z. The minima and saddles are r²SCAN+rVV10's. The slab is periodic in its plane, so two bonded atoms may be printed a cell apart.", "the path's start": "Si41 4.22 6.76 13.68; Si48 1.26 3.92 13.78; Si49 3.63 5.09 15.20; Si52 5.07 3.18 15.00; O80 2.03 4.69 15.06; F81 3.75 5.67 16.69; F82 2.45 3.05 17.21; H83 2.02 3.70 16.69", "the saddle": "Si41 4.17 6.65 13.77; Si48 1.22 3.93 13.69; Si49 3.63 4.97 15.45; Si52 5.12 3.16 15.01; O80 1.92 4.79 15.04; F81 3.86 5.92 16.72; F82 2.81 3.73 16.75; H83 1.91 4.16 15.96", "the path's end": "Si41 4.13 6.57 13.82; Si48 1.21 3.94 13.63; Si49 3.58 4.84 15.61; Si52 5.16 3.13 15.01; O80 1.82 4.93 15.02; F81 3.85 5.95 16.74; F82 2.94 3.76 16.72; H83 1.30 4.64 15.79"}, "run_times": ["relaxations with the learned potential PET-MAD and D3(BJ) (81 atoms): 66 s on 8 vCPUs (AMD EPYC).", "search for the lowest product with the learned potential PET-MAD and D3(BJ), 2 runs (83 atoms): 212 to 242 s each on 16 vCPUs (AMD EPYC).", "search for the step's paths with the learned potential PET-MAD and D3(BJ) (83 atoms): 499 s on 16 vCPUs (AMD EPYC).", "starts for a second search with the learned potential PET-MAD and D3(BJ) (83 atoms): 190 s on 8 vCPUs (AMD EPYC).", "searches for saddles and their ends with a learned potential, and not DFT (83 atoms): 21 s on one shared H100.", "single points on a second search's paths with the learned potential PET-MAD and D3(BJ) (83 atoms): 36 s on 4 vCPUs (Intel Xeon).", "first guesses at the step's saddles with the learned potential PET-MAD and D3(BJ) (83 atoms): 200 s on 16 vCPUs (AMD EPYC).", "relaxations with a learned potential, and not DFT (83 atoms): 40 s on one shared H100.", "checks of the proposed structures with the learned potential PET-MAD and D3(BJ) (83 atoms): 29 s on 8 vCPUs (AMD EPYC).", "single points of a molecule or a capped cluster in HSE06-D3(BJ), ωB97M-V, r²SCAN+rVV10, in a triple-zeta basis, in PySCF, 5 runs (2 to 17 atoms): 10 to 267 s each on 8 vCPUs (AMD EPYC).", "CCSD(T) of a molecule or a capped cluster in a triple-zeta basis, with MP2 in a quadruple-zeta one, in PySCF, 2 runs (2 to 15 atoms): 10 to 217 s each on 8 vCPUs (AMD EPYC).", "CCSD(T) of a molecule or a capped cluster in a triple-zeta basis, with MP2 in a quadruple-zeta one, in PySCF, 3 runs (17 atoms): 297 to 429 s each on 16 vCPUs (AMD EPYC)."]}